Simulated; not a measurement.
{"title": "A matched pair for the selective deposition of Ru: RuCp₂, with BuSH as the inhibitor, on Cu(111) and on SiOCH", "precursor": "RuCp₂ [bis(cyclopentadienyl)ruthenium]", "inhibitor": "BuSH [butanethiol]", "co-reactant": "H₂ [hydrogen]", "series": ["Selective deposition: each precursor, after BuSH [butanethiol], on two surfaces. The first is bare Cu(111), and the second is methylated amorphous SiO₂ (a model of SiOCH), with 2.8 Si–CH₃ and 1.4 OH per nm²", "Selective deposition: RuCp₂ [bis(cyclopentadienyl)ruthenium], after each inhibitor, on two surfaces. The first is bare Cu(111), and the second is methylated amorphous SiO₂ (a model of SiOCH), with 2.8 Si–CH₃ and 1.4 OH per nm²"], "method": "Plane-wave PAW DFT, on periodic slabs. Learned potentials quenched any glass and proposed the poses and paths, and r²SCAN+rVV10 refined the lowest, so it gives the structures, bond lengths and charges. The other functionals' energies are single points on those structures, with hybrids only where the slab has a gap. A lower pose or path may exist, and only a few sorts of first reaction were searched. On a layer those were up to three sorts at what is left of the surface, and one attack on the inhibitor.", "known_errors": "Such calculations failed our test of whether they predict a measured selectivity. A kinetic rule, which we fixed beforehand, turned their energies into a call of growth on one surface, on the other, or with no selectivity. It was right for 22 of 50 published cases (44%), where always saying “no selectivity” is right for 25. Of the 25 selective cases it got 6 and had 3 backwards, and it called 9 of the other 25 selective. Where all the functionals agreed it was right for 19 of 38. On 24 further cases it got 11, as does that same guess. This tests the slabs, the energies and that rule together, and says nothing of any one energy's accuracy. The simpler comparisons of rates that are given here weren't tested themselves, and neither they nor the methods' agreement should be read as a forecast of whether or where a film grows. Each surface is one small, ideal patch, which is taken to stay as it is. A rate is that of the most reactive site that was found, however scarce, so a face with few such sites can seem as reactive as one with many. Steps, grain boundaries, dirt, later reactions, the precursor's decomposition in the gas and the growth of nuclei are left out, so a ratio of first steps' rates isn't a film's selectivity. This method's transition states missed our check against measurements: r²SCAN+rVV10 put 18 of 19, mostly of small molecules on silicon and metals, lower against the gas than experiments do, and was off by 0.38 eV on average (76% of their mean size, or 3.7 decades in a rate at 250 °C), and rev-vdW-DF2 by 0.30 eV (59%). A second check judged r²SCAN+rVV10's mean errors by pass marks that we fixed beforehand. Its measurements are mostly of small molecules, and its desorptions mostly of weakly bound ones, near 200 K. The 55 free-energy barriers to desorption from metals were 22% off, mostly too high, which passes, but is no better than guessing one value for all (rev-vdW-DF2 was 30% off, mostly too low, and misses). Without Au and Ag r²SCAN+rVV10's error is 32%, which would miss. The 31 on bare oxides and graphite were 18% off, which passes (rev-vdW-DF2 was 29% off, and misses). The 20 prefactors of desorption were 1.5 decades off, mostly too high, which only just passes, but is no better than guessing one value for all. The 16 free-energy barriers to a first reaction on metals were 26% off, mostly too low, which misses (rev-vdW-DF2 was 26% off, mostly too low, and misses). The 14 free-energy barriers to a layer's decomposition on metals were 51% off, mostly too high, which misses, and is no better than guessing one value for all (rev-vdW-DF2 was 50% off, and misses). The worst was four times too high, in a perfect layer that left its fragments no free site, and 3 more layers gave no value. The 10 chances that a precursor reacts at a collision were 4.2 decades off, too high in 8, which misses, and is no better than guessing one value for all (rev-vdW-DF2 was 4.0 decades off, too high in 8, and misses). About half of those references are our estimates from the dose that saturates a face, whereas the calculation is for its best site. The 12 chances that H₂ or CH₄ reacts at a collision with a metal were 1.6 decades off, too high in 12, which passes (rev-vdW-DF2 was 1.0 decades off, too high in 10, and passes). The 43 full layers' densities were 27% off, which misses. On metals the outcome was right for 42 of 43 molecules that react on heating, and 18 of 27 that leave whole, which misses. Another 5 of its slowest cases hadn't ended. No rate was checked for a precursor of Mo, Ru or Hf, on a native oxide, or for any precursor on a layer. The SiOCH slab may not be in its lowest form. ", "definitions": "Energies are electronic ones, in eV, with no zero-point term. A binding energy, a top and a reaction energy count from the surface and the molecule apart, and are negative where they lie lower. A reaction's top is its highest saddle, or what stands in for one, and its products may lie higher still. Its barrier is that top above the whole molecule's bound state, as it's given. No barrier was searched between that state and the gas or a path's start, so the desorption barrier is taken as the binding's size. A reaction's values are those of the site where its path was followed, and its product may lie lower at another. A table of the fastest reaction's rates takes each method's own fastest at each temperature. But on a layer each reaction's way in from the gas was followed too, and gives the top where it's the harder step. A layer's loss counts from the intact layer, with any co-reactant apart. It's that of one of the better-held molecules, so a weaker one may go sooner, and the last ones later. A method that has no value for it is given r²SCAN+rVV10's in the fates. Those and the uptakes are a freshly dosed layer's, before any co-reactant. A star marks what is bound to the surface, and ·H a molecule or ligand that has taken up a hydrogen.", "rates": {"about": "Rates are by transition-state theory, from each named method's energies on r²SCAN+rVV10's structures, with a value for each temperature. The spread is the range of the methods' logarithms. rev-vdW-DF2 and optB88-vdW are close kin, so their agreement shows little. Gases are ideal, with their translation, rigid rotation, symmetry number and spin. Calculated vibrations are r²SCAN+rVV10's harmonic ones, of the whole molecule and of the surface's light atoms that it engages. A small imaginary one counts as real, and any under 50 cm⁻¹ is raised to that. Estimated vibrations come from a rule of ours, which turns a gas's rigid motions into soft vibrations and is fitted to calculated ones, so their prefactors are only typical ones. On 919 calculated states, most of them outside that fit, it misses the free energy's thermal part by 12% on average (about 13-fold in a rate at 280 °C), and by far more with bulky ligands, so it's shifted to match a like calculated state where there is one. For a bulky precursor that is bonded or reacting on an insulator's layer, that shift instead comes from fits of ours to how tightly its structure is held, made on about 4,000 calculated states. With each face left out in turn, they miss those states' thermal part by 5% on average (about threefold in a rate at 250 °C). They're less sure in the most crowded states, and at a top that is no saddle. On a conductor's layer the same fits are used, and are less sure, since they were made on insulators. They're corrected there by half of their mean miss on the clean face, for that precursor or else for others. Every site is taken to cover 0.2 nm², to match the calculated one, to ignore its neighbours and to trap each molecule that strikes it while it's empty. Desorption follows from that by detailed balance. “At once” marks a constant over kT/h, about 10¹³ s⁻¹, where this theory fails and no spread is given. A reaction's rate is how fast an unreacted site is converted for good, if that were its only reaction. A product can fall back until its by-product leaves, or until a further step uses it up, which is assumed to take a second. Only the time that a site spends unreacted is counted, so a rate can exceed that step's. A layer's group that leaves as a molecule counts as lost only once it's in the gas. An H atom that splits off an arriving molecule on a metal is assumed not to return. The rate includes the wait for a molecule, so it can't exceed the collisions, and methods that all reach that limit may still differ on the barrier. Tunnelling, other conformers and a weakly bound molecule's free gliding are left out, so the spread isn't the whole error. These are single steps on an ideal face, and not rates of growth.", "celsius": [150, 250, 350], "pressures_Pa": {"precursor": 10, "inhibitor": 100, "co-reactant": 100}}, "surfaces": {"Cu(111)": {"is": "bare Cu(111)", "work_function_eV": {"r²SCAN+rVV10": 4.93}}, "SiOCH": {"is": "methylated amorphous SiO₂ (a model of SiOCH), with 2.8 Si–CH₃ and 1.4 OH per nm²", "note": "This is one patch of 1.5 nm² of one glass, whose sites differ from each other and from other patches'. It has strained small rings, and hollows about 5 Å deep. Its methyls are all on top, where a real low-k film also has them inside, and often pores.", "slab's_band_edges_from_the_vacuum_eV": {"r²SCAN+rVV10": {"highest_filled": -7.73, "lowest_empty": -1.43}, "HSE06-D3(BJ)": {"highest_filled": -8.57, "lowest_empty": -1.24}}}}, "precursor_on_the_clean_surfaces": {"Cu(111)": {"cell": "0.88 nm², 64 atoms before the gas, 4×4 k-points and 510 eV", "whole_molecule": {"shortest_distances_Å": {"its C to the face's Cu": 2.85}, "bader_charge_of_the_bound_molecule_e": 0.02, "binding_energy_eV": {"r²SCAN+rVV10": -0.81, "rev-vdW-DF2": -0.57, "optB88-vdW": -0.68, "spread": "0.24 eV (30%)"}, "vibrations": "calculated", "desorption": {"log10_prefactor_per_second_at_250_C": 15.9, "log10_rate_constant_per_second": {"r²SCAN+rVV10": [7.4, 9.0, 10.1], "rev-vdW-DF2": [10.3, 11.4, 12.1], "optB88-vdW": [8.9, 10.2, 11.1], "spread": [2.9, 2.4, 2.0]}}}, "fastest_reaction_by_r²SCAN+rVV10_at_250_C": {"equation": "RuCp₂ → C₁₀H₉Ru* + H*, by C–H scission", "doubts": ["Some of these results are doubtful; see the notes after them."], "sort": "scission of one of its C–H bonds", "lengths_at_its_top_Å": {"C–H, parting": 1.71}, "bader_charge_of_the_gas's_atoms_at_its_end_e": -0.64, "reaction_energy_eV": {"r²SCAN+rVV10": -0.73, "rev-vdW-DF2": -0.23, "optB88-vdW": -0.27, "spread": "0.50 eV (68%)"}, "vibrations": "calculated", "log10_prefactor_per_second_at_250_C": 12.3, "notes_on_the_results": {"doubts": ["By r²SCAN+rVV10 at 250 °C its H could return within a second, so its rate holds only if that H is carried off.", "Its reaction energy is that of a lower form of the product, to which no way was calculated."]}}, "other_reactions": [{"equation": "RuCp₂ → Ru(C₅H₅)* + C₅H₅*", "doubts": ["Some of these results are doubtful; see the notes after them."], "r²SCAN+rVV10": {"reaction_energy_eV": -0.65}, "notes_on_the_results": {"doubts": ["Its saddle is very loose, or another motion's."]}}]}}, "inhibitor_on_the_clean_surfaces": {"Cu(111)": {"cell": "0.88 nm², 64 atoms before the gas, 4×4 k-points and 510 eV", "whole_molecule": {"shortest_distances_Å": {"its S to the face's Cu": 2.34}, "bader_charge_of_the_bound_molecule_e": 0.05, "binding_energy_eV": {"r²SCAN+rVV10": -1.14, "rev-vdW-DF2": -0.9, "optB88-vdW": -1.0, "spread": "0.24 eV (21%)"}, "vibrations": "calculated", "desorption": {"log10_prefactor_per_second_at_250_C": 17.3, "log10_rate_constant_per_second": {"r²SCAN+rVV10": [4.6, 7.0, 8.7], "rev-vdW-DF2": [7.4, 9.3, 10.6], "optB88-vdW": [6.3, 8.4, 9.9], "spread": [2.8, 2.3, 1.9]}}}, "fastest_reaction_by_r²SCAN+rVV10_at_250_C": {"equation": "BuSH → SBu* + H*, by S–H scission", "doubts": ["Some of these results are doubtful; see the notes after them."], "sort": "scission of its S–H bond", "lengths_at_its_top_Å": {"S–H, parting": 1.67}, "bader_charge_of_the_gas's_atoms_at_its_end_e": -0.68, "reaction_energy_eV": {"r²SCAN+rVV10": -1.89, "rev-vdW-DF2": -1.42, "optB88-vdW": -1.44, "spread": "0.47 eV (25%)"}, "vibrations": "calculated", "log10_prefactor_per_second_at_250_C": 13.1, "notes_on_the_results": {"doubts": ["Its reaction energy is that of a lower form of the product, to which no way was calculated."]}}, "other_reactions": [{"equation": "BuSH → SH* + C₄H₉*", "doubts": ["Some of these results are doubtful; see the notes after them."], "r²SCAN+rVV10": {"reaction_energy_eV": -1.34}, "notes_on_the_results": {"doubts": ["At 250 °C its product mostly falls back.", "Its reaction energy is that of a lower form of the product, to which no way was calculated."]}}]}, "SiOCH": {"whole_molecule": {"shortest_distances_Å": {"its S to the face's H": 2.22, "its H to the face's O": 2.27}, "bader_charge_of_the_bound_molecule_e": 0.06, "binding_energy_eV": {"r²SCAN+rVV10": -0.76, "rev-vdW-DF2": -0.75, "optB88-vdW": -0.96, "HSE06-D3(BJ)": -0.87, "ωB97M-V": -0.77, "spread": "0.21 eV (28%)"}, "vibrations": "calculated", "desorption": {"log10_prefactor_per_second_at_250_C": 16.9, "log10_rate_constant_per_second": {"r²SCAN+rVV10": [9.3, 10.8, 11.7], "rev-vdW-DF2": [9.4, 10.8, 11.8], "optB88-vdW": [6.8, 8.8, 10.1], "HSE06-D3(BJ)": [7.9, 9.6, 10.8], "ωB97M-V": [9.1, 10.6, 11.6], "spread": [2.6, 2.0, 1.7]}}}, "fastest_reaction_by_r²SCAN+rVV10_at_250_C": {"equation": "OH* + BuSH → SBu* + H₂O", "sort": "condensation of its S–H with the face's O–H group", "lengths_at_its_top_Å": {"S–H, parting": 1.76, "Si–O, parting": 1.8, "H–O, forming": 1.11, "Si–S, forming": 2.4}, "reaction_energy_with_the_by_product_in_the_gas_eV": {"r²SCAN+rVV10": 0.29, "rev-vdW-DF2": 0.25, "optB88-vdW": 0.14, "HSE06-D3(BJ)": 0.13, "ωB97M-V": 0.24, "spread": "0.16 eV (55%)"}, "desorption_barrier_of_the_by_product_eV": {"r²SCAN+rVV10": 0.32, "rev-vdW-DF2": 0.26, "optB88-vdW": 0.31, "HSE06-D3(BJ)": 0.26, "ωB97M-V": 0.28, "spread": "0.06 eV (19%)"}, "vibrations": "calculated and estimated", "log10_prefactor_per_second_at_250_C": 11.5}, "other_reactions": [{"equation": "BuSH → SBu* + H*, by S–H scission, opening one of the face's Si–O bonds", "r²SCAN+rVV10": {"reaction_energy_eV": -0.4}, "notes_on_the_results": {"doubts": ["At 250 °C its product mostly falls back."]}}]}}, "inhibitor_layers": {"Cu(111)": {"form": "a layer of C₄H₉S from BuSH, held by S–Cu bonds (BuSH → C₄H₉S* + ½ H₂)", "molecules_in_the_cell": 9, "molecules_per_nm2": 6.1, "height_Å": 7.9, "bonds_to_the_face": {"S–Cu": {"for_each_molecule": 3.0, "mean_Å": 2.31}}, "share_of_the_face_hidden_from_above": 0.97, "widest_opening_from_above_Å": 0.4, "widest_opening_with_one_missing_Å": 2.2, "energy_of_adding_the_first_eV": {"r²SCAN+rVV10": -1.59, "rev-vdW-DF2": -1.2, "optB88-vdW": -1.23, "spread": "0.39 eV (25%)"}, "loss_by_heat": {"equation": "C₄H₉S* → C₄H₉* + S*", "doubts": ["Some of these results are doubtful; see the notes after them."], "reaction_energy_eV": {"r²SCAN+rVV10": 1.39, "rev-vdW-DF2": 1.29, "optB88-vdW": 1.25, "spread": "0.14 eV (10%)"}, "vibrations": "calculated and estimated", "log10_rate_of_crossing_its_top_per_molecule_per_second": {"r²SCAN+rVV10": [-5.1, -1.6, 0.7], "rev-vdW-DF2": [-3.7, -0.5, 1.7], "optB88-vdW": [-3.4, -0.3, 1.9], "spread": [1.7, 1.3, 1.2]}, "notes_on_the_results": {"doubts": ["By r²SCAN+rVV10 at 250 °C its product mostly falls back, so its rate of crossing is an upper limit on its decomposing by this path.", "In C₄H₉S* → C₄H₉* + S* nothing was followed to the gas. Its products lie where the path ended, which may be far above their lowest places. So the molecule may decompose nearly as fast as it crosses that top."]}}, "loss_by_H₂": {"equation": "C₄H₉S* + H₂ → BuSH + H*", "reaction_energy_with_the_by_product_in_the_gas_eV": {"r²SCAN+rVV10": 1.69, "rev-vdW-DF2": 1.47, "optB88-vdW": 1.7, "spread": "0.23 eV (14%)"}, "the_same_with_the_product_settled_to_a_lower_form_which_the_rates_do_not_use_eV": {"r²SCAN+rVV10": 1.4, "rev-vdW-DF2": 1.22, "optB88-vdW": 1.45, "spread": "0.23 eV (16%)"}, "vibrations": "calculated", "notes_on_the_results": {"doubts": ["This is of H₂'s binding. No bound state of the whole molecule was found."]}}}, "SiOCH": {"no_layer": "No layer was built, since by r²SCAN+rVV10 the whole molecule leaves within a second even at 100 °C, and no reaction that was found would leave a lasting product within an hour at 1 kPa and up to 400 °C."}}, "precursor_on_a_full_layer": {"Cu(111)": {"note": "These take the layer as given, though r²SCAN+rVV10 doesn't show it to stay at 350 °C.", "cell": "1.48 nm², with 234 atoms in the slab and its layer, 2×2 k-points and a cutoff of 510 eV", "not_searched": ["The clean face's reaction RuCp₂ → Ru(C₅H₅)* + C₅H₅* wasn't searched here."], "whole_molecule": {"shortest_distances_Å": {"its H to an inhibitor's H": 2.2}, "height_of_its_Ru_above_the_undisturbed_layer's_highest_heavy_atom_Å": 4.0, "bader_charge_of_the_bound_molecule_e": 0.0, "binding_energy_eV": {"r²SCAN+rVV10": -0.38, "rev-vdW-DF2": -0.36, "optB88-vdW": -0.52, "spread": "0.16 eV (42%)"}, "vibrations": "estimated", "desorption": {"log10_rate_constant_per_second": {"r²SCAN+rVV10": ["at once", "at once", "at once"], "rev-vdW-DF2": ["at once", "at once", "at once"], "optB88-vdW": [11.4, 12.3, 13.0]}}}}}, "precursor_on_a_layer_with_one_molecule_missing": {"Cu(111)": {"note": "These take the layer as given, though r²SCAN+rVV10 doesn't show it to stay at 350 °C.", "cell": "1.48 nm², with 220 atoms in the slab and its layer, 2×2 k-points and a cutoff of 510 eV", "not_searched": ["The clean face's reaction RuCp₂ → Ru(C₅H₅)* + C₅H₅* wasn't searched here."], "whole_molecule": {"shortest_distances_Å": {"its H to an inhibitor's S": 2.55}, "height_of_its_Ru_above_the_undisturbed_layer's_highest_heavy_atom_Å": -2.2, "bader_charge_of_the_bound_molecule_e": -0.04, "binding_energy_eV": {"r²SCAN+rVV10": -0.5, "rev-vdW-DF2": -0.12, "optB88-vdW": -0.47, "spread": "0.38 eV (76%)"}, "vibrations": "estimated", "desorption": {"log10_prefactor_per_second_at_250_C": 16.3, "log10_rate_constant_per_second": {"r²SCAN+rVV10": [11.6, 12.5, "at once"], "rev-vdW-DF2": ["at once", "at once", "at once"], "optB88-vdW": [12.0, 12.8, "at once"]}}}, "fastest_reaction_by_r²SCAN+rVV10_at_250_C": {"equation": "RuCp₂ → C₁₀H₉Ru* + H*, by C–H scission", "doubts": ["Some of these results are doubtful; see the notes after them."], "sort": "scission of one of its C–H bonds", "lengths_at_its_top_Å": {"C–H, parting": 1.72}, "reaction_energy_eV": {"r²SCAN+rVV10": 1.19, "rev-vdW-DF2": 1.74, "optB88-vdW": 1.54, "spread": "0.55 eV (46%)"}, "vibrations": "estimated", "log10_prefactor_per_second_at_250_C": 10.6, "notes_on_the_results": {"doubts": ["By r²SCAN+rVV10 at 250 °C its H could return within a second, so its rate holds only if that H is carried off."]}}}}, "comparison": {"about": "These are calculated steps on ideal slabs, and no forecast of whether or where a film grows, even where the methods agree. A rule that we built on such steps called 22 of 50 published cases of selective deposition rightly (44%), where always saying “no selectivity” gets 25. What follows comes from the same states as the rates above. The precursor's uptake is how often an empty site gains it for at least a second. Where the bound molecule stays that long, every collision is assumed to count, less any that a calculated saddle before that state turns back. Otherwise it's the collisions times the chance of its likeliest reaction that leaves its central atom there. It has a range where a product can fall back or carry that atom off, or where the whole molecule, if it ignored its neighbours, would fill most sites but leaves within a second, as the further step that uses that state up takes a second or no time. Where r²SCAN+rVV10 has a by-product leave within that second, its calculated exit is the further step, and gives no range. By our own criterion the inhibitor stays where a lone molecule takes the layer's form within 100 s at 100 Pa, and then can't return to the gas within a second. A form that loses an H to a metal, or an acidic one to a bare metallic nitride's N or a metal's adsorbed O (whose hop to the metal is assumed), stays instead unless it's over 0.2 eV uphill in free energy, with that H adsorbed or gone as H₂ at 0.1 Pa, and always where we lack the H's energy. The layer is then taken to be complete, unless heat removes one of its molecules, or takes one over the top of a scission on a metal (other than a β hydrogen's), within a second, which may only thin it, and the precursor then has no rate. Nor has it where a form that wouldn't last crosses such a top, or loses one of two fragments other than H, sooner than it returns to the gas. Otherwise, where no form stays the surface is taken to be clean, though a few molecules may still break there, and where only another form does, whose layer wasn't calculated, the precursor has no rate. A layer is full by our own cut-off on what a further molecule gains, and a missing molecule's site is as it was before the inhibitor came. Further bonds, cross-links and reactions of a molecule's leftover ligands are left out, and only a few sorts of loss were searched. A form that has given off a by-product is assumed not to return, though on a hydroxylated oxide it might, by taking a neighbouring OH's proton.", "the_inhibitor's_fate": {"Cu(111)": {"r²SCAN+rVV10": ["stays", "stays", "may decompose"], "rev-vdW-DF2": ["stays", "stays", "may decompose"], "optB88-vdW": ["stays", "stays", "thins or decomposes"]}, "SiOCH": {"r²SCAN+rVV10": ["reacts too slowly to stay", "reacts too slowly to stay", "reacts too slowly to stay"], "rev-vdW-DF2": ["reacts too slowly to stay", "reacts too slowly to stay", "reacts too slowly to stay"], "optB88-vdW": ["reacts too slowly to stay", "reacts too slowly to stay", "reacts too slowly to stay"], "HSE06-D3(BJ)": ["reacts too slowly to stay", "reacts too slowly to stay", "reacts too slowly to stay"], "ωB97M-V": ["reacts too slowly to stay", "reacts too slowly to stay", "reacts too slowly to stay"]}}, "log10_of_the_precursor's_uptake_on_Cu(111)_over_that_on_SiOCH": {"without the inhibitor": {"r²SCAN+rVV10": [18.2, 14.0, 11.1], "rev-vdW-DF2": [14.1, 10.6, 8.5], "optB88-vdW": [11.2, 8.3, 6.5], "spread": [7.0, 5.7, 4.6]}}, "at_250_C": {"the inhibitor": "By r²SCAN+rVV10, on Cu(111) the inhibitor stays, and on SiOCH it reacts too slowly to stay. On Cu(111) heat breaks up a better-held molecule of the layer in very roughly 10^2 s (C₄H₉S* → C₄H₉* + S*, +1.4 eV), though its fragments lie so high, where its path ended, that they would nearly always rejoin. What that leaves can differ from the calculated gap.", "without the inhibitor": "By r²SCAN+rVV10, on Cu(111) the precursor is taken up by reacting (RuCp₂ → C₁₀H₉Ru* + H*, by C–H scission), at about 10^-1 s⁻¹. On Cu(111) that holds only if the H that it loses doesn't return, which is unlikely unless it reacts further, as the step is uphill in free energy even with that H gone as H₂. On SiOCH the precursor is taken up by reacting (O–H* + RuCp₂ → O–Ru(C₅H₅)* + CpH), at under 10^-10 s⁻¹. On SiOCH that reaction may have an easier way than the one that is given, so the rate may be too low. Its calculated uptake is at least tenfold faster on Cu(111) by all 3 methods."}}, "run_times": {"about": "Measured hours of all the calculations that this pair draws on, most of which other records share. A card is a GPU.", "programs": ["dft", "dft", "PET-MAD-S 1.6.0", "dft-python", "simple-dftd3 1.7"], "r²SCAN+rVV10": {"core_hours": 1333.36}, "rev-vdW-DF2": {"core_hours": 195.79}, "optB88-vdW": {"core_hours": 204.14}, "HSE06-D3(BJ)": {"core_hours": 0.12, "card_hours": 0.07}, "ωB97M-V": {"core_hours": 0.44, "card_hours": 0.14}, "searches, and other runs": {"core_hours": 664.9, "card_hours": 0.2}}}